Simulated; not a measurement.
{"formula": "Mg2B24C", "space_group": "P-4n2", "property": "point defect", "of": {"defect": "interstitial H"}, "method": {"name": "HSE06 supercell at one k-point, with the atoms held where r²SCAN left them after a search in PBEsol, and corrected for its size", "program": "VASP 6.6.1, with our DFT code for the band gap and the permittivities, and pydefect 0.10.1 for the correction", "known_error": "Hydrogen's levels were 0.09 eV from measured ones on average in eight semiconductors, though in wide gaps it came out deep where a shallow state is also seen."}, "notes": ["Charges from +1 to −1 were calculated, in a supercell of 108 atoms whose images lie 10.2 Å apart. There, at one mean-value k-point, away from Γ, VASP relaxed twelve defect structures with PBEsol, and then, with r²SCAN, the best at each charge that the defect held. A relaxation stops, often at its first step in the second functional, once it is predicted to gain under 4 meV more in the first or 8 meV in the second, and that gain is counted. One that runs out of steps may have up to 50 meV left. The size correction (after Kumagai and Oba) uses a static permittivity of 10.2.", "Only its likeliest places were calculated, so a lower one may have been missed. Only the nearest neighbours are listed, so longer bonds may be left out.", "The remaining notes are on the crystal's structure and ground state.", "The gap in r²SCAN is typically 20 to 30% too narrow, by our tests."], "caution": "Some of these results are doubtful; see the notes after them.", "values": {"host_band_gap_eV": 3.39, "stable_charges": [1, 0, -1], "transition_levels": [{"charges": "+1/0", "above_valence_band_eV": 2.35, "below_conduction_band_eV": 1.04}, {"charges": "0/-1", "above_valence_band_eV": 2.72, "below_conduction_band_eV": 0.67}]}, "structure": {"cell": {"a": 8.947, "c": 5.077}, "sites": [["Mg", "2a", 0, 0, 0], ["Mg", "2c", 0, 0.5, 0.25], ["B", "8i", 0.0778, 0.2407, 0.9153], ["B", "8i", 0.0797, 0.3252, 0.5985], ["B", "8i", 0.0926, 0.7692, 0.0874], ["B", "8i", 0.0985, 0.6938, 0.4164], ["B", "8i", 0.116, 0.1283, 0.6245], ["B", "8i", 0.2354, 0.2514, 0.4149], ["C", "2b", 0, 0, 0.5]], "relaxed_in": "r²SCAN", "starting_structure": "a calculated one from the Materials Project"}, "ground_state": {"method": "r²SCAN", "program": "our DFT code", "energy_above_hull_meV_per_atom": 0, "magnetic_order": "none"}, "notes_on_the_results": {"notes": ["VASP then ran HSE06 on three of the defect's structures and on the perfect cell, with the atoms held. Those are the states that were stable in r²SCAN or might become so, and the hybrid hasn't tested any other charge. The valence-band top is the perfect cell's highest level, moved by r²SCAN's step from its k-point to the true top, and the gap of 3.4 eV is HSE06's by our DFT code.", "As the Fermi level rises through the gap, the defect's charge goes from +1 to 0, then −1. (+1/0) lies 2.35 eV above the valence-band top and 1.04 eV below the conduction-band bottom. (0/−1) lies 2.72 eV above the valence-band top and 0.67 eV below the conduction-band bottom.", "Counting from the valence-band top, the study from r²SCAN's energies, in the same gap, has (+1/0) at 2.35 eV; (0/−1) at 2.87 eV.", "At a charge of +1, it has 2 B at 1.25 Å. At a charge of 0, with one unpaired electron and 44% of the atoms' spin on one B and one H, it has 1 B at 1.26 Å. At a charge of −1, it has 1 B at 1.23 Å.", "HSE06 often makes so wide a gap too narrow, by a few tenths of an eV or, in the widest, by over 2 eV, so levels may lie further from one edge or both than is given, and one just inside the true gap may be missed."]}, "run_times": {"this_property": ["Our DFT code, r²SCAN single point (54 atoms, 24 k-points): 19 s on 4 vCPUs (AMD EPYC).", "Our DFT code, HSE06 single point with band energies (54 atoms, 45 k-points, bands at 1 k-point): 2.7 min on 16 vCPUs (AMD EPYC).", "Our DFT code, r²SCAN single point with band energies (54 atoms, 54 k-points, bands at 4 k-points): 11 s on 16 vCPUs (AMD EPYC).", "Our DFT code, r²SCAN DFPT Γ-point phonons, permittivity and Born charges with their ground state (54 atoms, 54 k-points, further k-points of its own for the field's response): 3.8 min on 16 vCPUs (AMD EPYC).", "pydefect, finite-size charge corrections, 14 runs: 2 to 3 s each on 4 vCPUs, summing to 33 s.", "Its runs, timed or not, include those on the perfect crystal, and the semilocal search for the defect's structures."]}}